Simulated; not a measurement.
{"formula": "RbBe2PH2", "space_group": "Cmcm", "property": "electric field gradients and quadrupole couplings", "method": {"name": "r²SCAN", "program": "dft", "known_error": "In our tests on 74 crystals, 83 quadrupole couplings of various elements lay typically 10% from the measured ones, and within 25% four times in five, though small ones can be far off."}, "notes": ["The gradients are for atoms at rest. Vzz is the tensor's principal value of largest size. A coupling is the size of eQVzz/h, for the isotope's tabulated quadrupole moment Q (Stone, IAEA, INDC(NDS)-0833, 2021).", "Our tests had no ²H.", "The remaining notes are on the crystal's structure and ground state.", "The gap in r²SCAN is typically 20 to 30% too narrow, by our tests."], "caution": "Some of these results are doubtful; see the notes after them.", "values": {"sites": {"Rb": {"Vzz_1e21_V_per_m2": -1.65, "asymmetry": 0.53, "Vzz_axis": "along b", "isotope": "87Rb", "quadrupole_coupling_size_MHz": 5.32, "highest_NQR_line_MHz": 2.78}, "Be": {"Vzz_1e21_V_per_m2": -0.26, "asymmetry": 0.46, "isotope": "9Be", "quadrupole_coupling_size_MHz": 0.336, "highest_NQR_line_MHz": 0.174}, "P": {"Vzz_1e21_V_per_m2": 0.43, "asymmetry": 0.91}, "H": {"Vzz_1e21_V_per_m2": -0.67, "asymmetry": 0.43, "isotope": "2H", "quadrupole_coupling_size_MHz": 0.046, "highest_NQR_line_MHz": 0.039}}}, "structure": {"cell": {"a": 7.124, "b": 12.525, "c": 4.364}, "sites": [["Rb", "4c", 0, 0.1759, 0.25], ["Be", "8e", 0.3395, 0, 0], ["P", "4c", 0, 0.6181, 0.25], ["H", "8g", 0.214, 0.9551, 0.25]], "relaxed_in": "r²SCAN", "starting_structure": "a calculated one from the Alexandria database"}, "ground_state": {"method": "r²SCAN", "program": "dft", "energy_above_hull_meV_per_atom": 0, "magnetic_order": "none"}, "notes_on_the_results": {"notes": ["Where the asymmetry is near 1, Vzz's sign and axis say little."]}, "run_times": {"this_property": ["r²SCAN single point with electric field gradients (12 atoms, 192 k-points): 10 s on 4 vCPUs (Intel Xeon)."]}}